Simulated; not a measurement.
{"series": "A molecule breaks one of a surface atom's bonds (the etchant: H₂O; the surface: α-quartz SiO₂(10-10) with 7.6 vicinal silanols per nm²; the site: 1; the bond: to *O (a back bond); the atom's end groups: (OH)₂; the atom's bonds to the solid: 2; the earlier steps: 1 × H₂O)", "what_changes": "the proton's relay", "about": "These values are gathered from the members' own records, and the series may have further members that aren't given here. A pair of members is compared in the methods that have both. The methods disagree on it if two put it in opposite orders, each by more than any stated margin, and it's otherwise too close to tell if one is within that margin. Signs are counted likewise. A percentage is null where the mean size is within the margin. Agreement between methods doesn't show that they're right.", "quantities": [{"quantity": "the barrier from the lowest earlier minimum on the surface to the saddle, in eV", "methods_and_checks": ["Plane-wave PAW DFT on slabs in VASP 6.6.1, with no zero-point terms. A learned potential proposed the structures, r²SCAN+rVV10 converged them, and any other method is a single point on those. Where 17 saddles from the same search were set against experiments, mostly for small molecules on silicon and metals, r²SCAN+rVV10's energy from the gas was off by 0.38 eV on average (70% of their mean size), and too low in 16. Against seven measured activation energies of eliminations from silanes, halodisilanes and germanes in the gas, r²SCAN+rVV10 with zero-point terms was off by 0.18 eV on average (8%), and missed our mark on the changes between like reactions (0.28 eV off, or about 100% of their mean size). On those molecules ωB97M-V (7%) and CCSD(T) (5%) met our marks. The highest step of one atom's removal didn't predict the measured activation energies of eight whole etches of Si and SiO₂, and missed our mark. Three of those, all by halogens or their atoms, had a stage for which no path to a stable product was found, and the other five were off by 0.8 eV on average (about 80%). These checks, and any counts of repeated searches, are from calculations in our DFT code, another code. The quickest 26 of 28 steps that were searched afresh in both codes had the same sort of outcome, though in one a search found only a part of the path. Their r²SCAN+rVV10 barriers and other energies differed by a mean 0.018 eV (under 2%), and by at most 0.05 eV but for two reaction energies (0.13 and 0.28 eV), whose searches probably found different products. The other 2 weren't compared. RPBE has no dispersion term, so can put a state that dispersion binds, as it does a large adsorbed molecule, far too high. The methods' agreement is therefore also counted without it. A value “on a cluster” is a hybrid's on the slab, corrected to the named method on a cluster that is cut from it, and so isn't independent of that hybrid's."], "members": [{"member": "H₂O", "note": "Its own record lists a doubt.", "r²SCAN+rVV10": 1.6, "CCSD(T) on a cluster": 1.94, "HSE06-D3(BJ)": 1.83, "rev-vdW-DF2": 1.57, "RPBE": 1.88, "ωB97M-V on a cluster": 1.85}, {"member": "a group of the surface", "note": "Its own record lists a doubt.", "r²SCAN+rVV10": 1.63, "CCSD(T) on a cluster": 1.86, "HSE06-D3(BJ)": 1.79, "rev-vdW-DF2": 1.5, "RPBE": 1.88, "ωB97M-V on a cluster": 1.79}, {"member": "none", "note": "Its own record lists a doubt.", "r²SCAN+rVV10": 1.73, "CCSD(T) on a cluster": 1.94, "HSE06-D3(BJ)": 1.84, "rev-vdW-DF2": 1.7, "RPBE": 1.93, "ωB97M-V on a cluster": 1.82}], "agreement": {"margin": 0.03, "all methods but CCSD(T) on a cluster and RPBE and ωB97M-V on a cluster": {"on_each_member's_sign": {"agree": 3, "disagree": 0}, "on_each_pair's_order": {"agree": 1, "disagree": 0, "too_close_to_tell": 2}}, "all methods": {"on_each_member's_sign": {"agree": 3, "disagree": 0}, "on_each_pair's_order": {"agree": 0, "disagree": 0, "too_close_to_tell": 3}}, "HSE06-D3(BJ) against r²SCAN+rVV10": {"on_each_member's_sign": {"agree": 3, "disagree": 0}, "on_each_pair's_order": {"agree": 1, "disagree": 0, "too_close_to_tell": 2}, "mean_difference": 0.167, "mean_absolute_difference_as_percent_of_the_mean_size": 10.1, "mean_absolute_difference_in_changes_between_members_as_percent_of_their_mean_size": 92.3}, "rev-vdW-DF2 against r²SCAN+rVV10": {"on_each_member's_sign": {"agree": 3, "disagree": 0}, "on_each_pair's_order": {"agree": 2, "disagree": 0, "too_close_to_tell": 1}, "mean_difference": -0.0633, "mean_absolute_difference_as_percent_of_the_mean_size": 3.8, "mean_absolute_difference_in_changes_between_members_as_percent_of_their_mean_size": 76.9}, "CCSD(T) on a cluster against r²SCAN+rVV10": {"on_each_member's_sign": {"agree": 3, "disagree": 0}, "on_each_pair's_order": {"agree": 1, "disagree": 0, "too_close_to_tell": 2}, "mean_difference": 0.26, "mean_absolute_difference_as_percent_of_the_mean_size": 15.7, "mean_absolute_difference_in_changes_between_members_as_percent_of_their_mean_size": 100.0}, "RPBE against r²SCAN+rVV10": {"on_each_member's_sign": {"agree": 3, "disagree": 0}, "on_each_pair's_order": {"agree": 2, "disagree": 0, "too_close_to_tell": 1}, "mean_difference": 0.243, "mean_absolute_difference_as_percent_of_the_mean_size": 14.7, "mean_absolute_difference_in_changes_between_members_as_percent_of_their_mean_size": 61.5}, "ωB97M-V on a cluster against r²SCAN+rVV10": {"on_each_member's_sign": {"agree": 3, "disagree": 0}, "on_each_pair's_order": {"agree": 0, "disagree": 0, "too_close_to_tell": 3}, "mean_difference": 0.167, "mean_absolute_difference_as_percent_of_the_mean_size": 10.1, "mean_absolute_difference_in_changes_between_members_as_percent_of_their_mean_size": 123.1}}}, {"quantity": "the largest rise on the whole way from the reactants to the products, any desorption included, in eV", "methods_and_checks": ["Plane-wave PAW DFT on slabs in VASP 6.6.1, with no zero-point terms. A learned potential proposed the structures, r²SCAN+rVV10 converged them, and any other method is a single point on those. Where 17 saddles from the same search were set against experiments, mostly for small molecules on silicon and metals, r²SCAN+rVV10's energy from the gas was off by 0.38 eV on average (70% of their mean size), and too low in 16. Against seven measured activation energies of eliminations from silanes, halodisilanes and germanes in the gas, r²SCAN+rVV10 with zero-point terms was off by 0.18 eV on average (8%), and missed our mark on the changes between like reactions (0.28 eV off, or about 100% of their mean size). On those molecules ωB97M-V (7%) and CCSD(T) (5%) met our marks. The highest step of one atom's removal didn't predict the measured activation energies of eight whole etches of Si and SiO₂, and missed our mark. Three of those, all by halogens or their atoms, had a stage for which no path to a stable product was found, and the other five were off by 0.8 eV on average (about 80%). These checks, and any counts of repeated searches, are from calculations in our DFT code, another code. The quickest 26 of 28 steps that were searched afresh in both codes had the same sort of outcome, though in one a search found only a part of the path. Their r²SCAN+rVV10 barriers and other energies differed by a mean 0.018 eV (under 2%), and by at most 0.05 eV but for two reaction energies (0.13 and 0.28 eV), whose searches probably found different products. The other 2 weren't compared. RPBE has no dispersion term, so can put a state that dispersion binds, as it does a large adsorbed molecule, far too high. The methods' agreement is therefore also counted without it. A value “on a cluster” is a hybrid's on the slab, corrected to the named method on a cluster that is cut from it, and so isn't independent of that hybrid's."], "members": [{"member": "H₂O", "note": "Its own record lists a doubt.", "r²SCAN+rVV10": 1.6, "CCSD(T) on a cluster": 1.94, "HSE06-D3(BJ)": 1.83, "rev-vdW-DF2": 1.57, "RPBE": 1.88, "ωB97M-V on a cluster": 1.85}, {"member": "a group of the surface", "note": "Its own record lists a doubt.", "r²SCAN+rVV10": 1.63, "CCSD(T) on a cluster": 1.86, "HSE06-D3(BJ)": 1.79, "rev-vdW-DF2": 1.5, "RPBE": 1.88, "ωB97M-V on a cluster": 1.79}, {"member": "none", "note": "Its own record lists a doubt.", "r²SCAN+rVV10": 1.73, "CCSD(T) on a cluster": 1.94, "HSE06-D3(BJ)": 1.84, "rev-vdW-DF2": 1.7, "RPBE": 1.93, "ωB97M-V on a cluster": 1.82}], "agreement": {"margin": 0.03, "all methods but CCSD(T) on a cluster and RPBE and ωB97M-V on a cluster": {"on_each_member's_sign": {"agree": 3, "disagree": 0}, "on_each_pair's_order": {"agree": 1, "disagree": 0, "too_close_to_tell": 2}}, "all methods": {"on_each_member's_sign": {"agree": 3, "disagree": 0}, "on_each_pair's_order": {"agree": 0, "disagree": 0, "too_close_to_tell": 3}}, "HSE06-D3(BJ) against r²SCAN+rVV10": {"on_each_member's_sign": {"agree": 3, "disagree": 0}, "on_each_pair's_order": {"agree": 1, "disagree": 0, "too_close_to_tell": 2}, "mean_difference": 0.167, "mean_absolute_difference_as_percent_of_the_mean_size": 10.1, "mean_absolute_difference_in_changes_between_members_as_percent_of_their_mean_size": 92.3}, "rev-vdW-DF2 against r²SCAN+rVV10": {"on_each_member's_sign": {"agree": 3, "disagree": 0}, "on_each_pair's_order": {"agree": 2, "disagree": 0, "too_close_to_tell": 1}, "mean_difference": -0.0633, "mean_absolute_difference_as_percent_of_the_mean_size": 3.8, "mean_absolute_difference_in_changes_between_members_as_percent_of_their_mean_size": 76.9}, "CCSD(T) on a cluster against r²SCAN+rVV10": {"on_each_member's_sign": {"agree": 3, "disagree": 0}, "on_each_pair's_order": {"agree": 1, "disagree": 0, "too_close_to_tell": 2}, "mean_difference": 0.26, "mean_absolute_difference_as_percent_of_the_mean_size": 15.7, "mean_absolute_difference_in_changes_between_members_as_percent_of_their_mean_size": 100.0}, "RPBE against r²SCAN+rVV10": {"on_each_member's_sign": {"agree": 3, "disagree": 0}, "on_each_pair's_order": {"agree": 2, "disagree": 0, "too_close_to_tell": 1}, "mean_difference": 0.243, "mean_absolute_difference_as_percent_of_the_mean_size": 14.7, "mean_absolute_difference_in_changes_between_members_as_percent_of_their_mean_size": 61.5}, "ωB97M-V on a cluster against r²SCAN+rVV10": {"on_each_member's_sign": {"agree": 3, "disagree": 0}, "on_each_pair's_order": {"agree": 0, "disagree": 0, "too_close_to_tell": 3}, "mean_difference": 0.167, "mean_absolute_difference_as_percent_of_the_mean_size": 10.1, "mean_absolute_difference_in_changes_between_members_as_percent_of_their_mean_size": 123.1}}}, {"quantity": "the saddle's energy from the gas, in eV", "methods_and_checks": ["Plane-wave PAW DFT on slabs in VASP 6.6.1, with no zero-point terms. A learned potential proposed the structures, r²SCAN+rVV10 converged them, and any other method is a single point on those. Where 17 saddles from the same search were set against experiments, mostly for small molecules on silicon and metals, r²SCAN+rVV10's energy from the gas was off by 0.38 eV on average (70% of their mean size), and too low in 16. Against seven measured activation energies of eliminations from silanes, halodisilanes and germanes in the gas, r²SCAN+rVV10 with zero-point terms was off by 0.18 eV on average (8%), and missed our mark on the changes between like reactions (0.28 eV off, or about 100% of their mean size). On those molecules ωB97M-V (7%) and CCSD(T) (5%) met our marks. The highest step of one atom's removal didn't predict the measured activation energies of eight whole etches of Si and SiO₂, and missed our mark. Three of those, all by halogens or their atoms, had a stage for which no path to a stable product was found, and the other five were off by 0.8 eV on average (about 80%). These checks, and any counts of repeated searches, are from calculations in our DFT code, another code. The quickest 26 of 28 steps that were searched afresh in both codes had the same sort of outcome, though in one a search found only a part of the path. Their r²SCAN+rVV10 barriers and other energies differed by a mean 0.018 eV (under 2%), and by at most 0.05 eV but for two reaction energies (0.13 and 0.28 eV), whose searches probably found different products. The other 2 weren't compared. RPBE has no dispersion term, so can put a state that dispersion binds, as it does a large adsorbed molecule, far too high. The methods' agreement is therefore also counted without it. A value “on a cluster” is a hybrid's on the slab, corrected to the named method on a cluster that is cut from it, and so isn't independent of that hybrid's."], "members": [{"member": "H₂O", "note": "Its own record lists a doubt.", "r²SCAN+rVV10": 0.21, "CCSD(T) on a cluster": 0.65, "HSE06-D3(BJ)": 0.5, "rev-vdW-DF2": 0.31, "RPBE": 1.29, "ωB97M-V on a cluster": 0.56}, {"member": "a group of the surface", "note": "Its own record lists a doubt.", "r²SCAN+rVV10": 0.95, "CCSD(T) on a cluster": 1.27, "HSE06-D3(BJ)": 1.14, "rev-vdW-DF2": 0.87, "RPBE": 1.55, "ωB97M-V on a cluster": 1.2}, {"member": "none", "note": "Its own record lists a doubt.", "r²SCAN+rVV10": 1.05, "CCSD(T) on a cluster": 1.31, "HSE06-D3(BJ)": 1.18, "rev-vdW-DF2": 1.07, "RPBE": 1.6, "ωB97M-V on a cluster": 1.18}], "agreement": {"margin": 0.03, "all methods but CCSD(T) on a cluster and RPBE and ωB97M-V on a cluster": {"on_each_member's_sign": {"agree": 3, "disagree": 0}, "on_each_pair's_order": {"agree": 3, "disagree": 0}}, "all methods": {"on_each_member's_sign": {"agree": 3, "disagree": 0}, "on_each_pair's_order": {"agree": 2, "disagree": 0, "too_close_to_tell": 1}}, "HSE06-D3(BJ) against r²SCAN+rVV10": {"on_each_member's_sign": {"agree": 3, "disagree": 0}, "on_each_pair's_order": {"agree": 3, "disagree": 0}, "mean_difference": 0.203, "mean_absolute_difference_as_percent_of_the_mean_size": 27.6, "mean_absolute_difference_in_changes_between_members_as_percent_of_their_mean_size": 19.0}, "rev-vdW-DF2 against r²SCAN+rVV10": {"on_each_member's_sign": {"agree": 3, "disagree": 0}, "on_each_pair's_order": {"agree": 3, "disagree": 0}, "mean_difference": 0.0133, "mean_absolute_difference_as_percent_of_the_mean_size": 9.0, "mean_absolute_difference_in_changes_between_members_as_percent_of_their_mean_size": 21.4}, "CCSD(T) on a cluster against r²SCAN+rVV10": {"on_each_member's_sign": {"agree": 3, "disagree": 0}, "on_each_pair's_order": {"agree": 3, "disagree": 0}, "mean_difference": 0.34, "mean_absolute_difference_as_percent_of_the_mean_size": 46.2, "mean_absolute_difference_in_changes_between_members_as_percent_of_their_mean_size": 21.4}, "RPBE against r²SCAN+rVV10": {"on_each_member's_sign": {"agree": 3, "disagree": 0}, "on_each_pair's_order": {"agree": 3, "disagree": 0}, "mean_difference": 0.743, "mean_absolute_difference_as_percent_of_the_mean_size": 100.9, "mean_absolute_difference_in_changes_between_members_as_percent_of_their_mean_size": 63.1}, "ωB97M-V on a cluster against r²SCAN+rVV10": {"on_each_member's_sign": {"agree": 3, "disagree": 0}, "on_each_pair's_order": {"agree": 2, "disagree": 0, "too_close_to_tell": 1}, "mean_difference": 0.243, "mean_absolute_difference_as_percent_of_the_mean_size": 33.0, "mean_absolute_difference_in_changes_between_members_as_percent_of_their_mean_size": 26.2}}}, {"quantity": "the adsorption energy, in eV", "methods_and_checks": ["Plane-wave PAW DFT on slabs in VASP 6.6.1, with no zero-point terms. A learned potential proposed the structures, r²SCAN+rVV10 converged them, and any other method is a single point on those. Where 17 saddles from the same search were set against experiments, mostly for small molecules on silicon and metals, r²SCAN+rVV10's energy from the gas was off by 0.38 eV on average (70% of their mean size), and too low in 16. Against seven measured activation energies of eliminations from silanes, halodisilanes and germanes in the gas, r²SCAN+rVV10 with zero-point terms was off by 0.18 eV on average (8%), and missed our mark on the changes between like reactions (0.28 eV off, or about 100% of their mean size). On those molecules ωB97M-V (7%) and CCSD(T) (5%) met our marks. The highest step of one atom's removal didn't predict the measured activation energies of eight whole etches of Si and SiO₂, and missed our mark. Three of those, all by halogens or their atoms, had a stage for which no path to a stable product was found, and the other five were off by 0.8 eV on average (about 80%). These checks, and any counts of repeated searches, are from calculations in our DFT code, another code. The quickest 26 of 28 steps that were searched afresh in both codes had the same sort of outcome, though in one a search found only a part of the path. Their r²SCAN+rVV10 barriers and other energies differed by a mean 0.018 eV (under 2%), and by at most 0.05 eV but for two reaction energies (0.13 and 0.28 eV), whose searches probably found different products. The other 2 weren't compared. RPBE has no dispersion term, so can put a state that dispersion binds, as it does a large adsorbed molecule, far too high. The methods' agreement is therefore also counted without it. A value “on a cluster” is a hybrid's on the slab, corrected to the named method on a cluster that is cut from it, and so isn't independent of that hybrid's."], "members": [{"member": "H₂O", "note": "Its own record lists a doubt.", "r²SCAN+rVV10": -1.38, "CCSD(T) on a cluster": -1.29, "HSE06-D3(BJ)": -1.32, "rev-vdW-DF2": -1.27, "RPBE": -0.59, "ωB97M-V on a cluster": -1.3}, {"member": "a group of the surface", "note": "Its own record lists a doubt.", "r²SCAN+rVV10": -0.68, "CCSD(T) on a cluster": -0.59, "HSE06-D3(BJ)": -0.65, "rev-vdW-DF2": -0.63, "RPBE": -0.32, "ωB97M-V on a cluster": -0.6}, {"member": "none", "note": "Its own record lists a doubt.", "r²SCAN+rVV10": -0.68, "CCSD(T) on a cluster": -0.63, "HSE06-D3(BJ)": -0.65, "rev-vdW-DF2": -0.63, "RPBE": -0.33, "ωB97M-V on a cluster": -0.64}], "agreement": {"margin": 0.03, "all methods but CCSD(T) on a cluster and RPBE and ωB97M-V on a cluster": {"on_each_member's_sign": {"agree": 3, "disagree": 0}, "on_each_pair's_order": {"agree": 2, "disagree": 0, "too_close_to_tell": 1}}, "all methods": {"on_each_member's_sign": {"agree": 3, "disagree": 0}, "on_each_pair's_order": {"agree": 2, "disagree": 0, "too_close_to_tell": 1}}, "HSE06-D3(BJ) against r²SCAN+rVV10": {"on_each_member's_sign": {"agree": 3, "disagree": 0}, "on_each_pair's_order": {"agree": 2, "disagree": 0, "too_close_to_tell": 1}, "mean_difference": 0.04, "mean_absolute_difference_as_percent_of_the_mean_size": 4.4, "mean_absolute_difference_in_changes_between_members_as_percent_of_their_mean_size": 4.3}, "rev-vdW-DF2 against r²SCAN+rVV10": {"on_each_member's_sign": {"agree": 3, "disagree": 0}, "on_each_pair's_order": {"agree": 2, "disagree": 0, "too_close_to_tell": 1}, "mean_difference": 0.07, "mean_absolute_difference_as_percent_of_the_mean_size": 7.7, "mean_absolute_difference_in_changes_between_members_as_percent_of_their_mean_size": 8.6}, "CCSD(T) on a cluster against r²SCAN+rVV10": {"on_each_member's_sign": {"agree": 3, "disagree": 0}, "on_each_pair's_order": {"agree": 2, "disagree": 0, "too_close_to_tell": 1}, "mean_difference": 0.0767, "mean_absolute_difference_as_percent_of_the_mean_size": 8.4, "mean_absolute_difference_in_changes_between_members_as_percent_of_their_mean_size": 5.7}, "RPBE against r²SCAN+rVV10": {"on_each_member's_sign": {"agree": 3, "disagree": 0}, "on_each_pair's_order": {"agree": 2, "disagree": 0, "too_close_to_tell": 1}, "mean_difference": 0.5, "mean_absolute_difference_as_percent_of_the_mean_size": 54.7, "mean_absolute_difference_in_changes_between_members_as_percent_of_their_mean_size": 62.9}, "ωB97M-V on a cluster against r²SCAN+rVV10": {"on_each_member's_sign": {"agree": 3, "disagree": 0}, "on_each_pair's_order": {"agree": 2, "disagree": 0, "too_close_to_tell": 1}, "mean_difference": 0.0667, "mean_absolute_difference_as_percent_of_the_mean_size": 7.3, "mean_absolute_difference_in_changes_between_members_as_percent_of_their_mean_size": 5.7}}}, {"quantity": "the reaction energy, in eV", "methods_and_checks": ["Plane-wave PAW DFT on slabs in VASP 6.6.1, with no zero-point terms. A learned potential proposed the structures, r²SCAN+rVV10 converged them, and any other method is a single point on those. Where 17 saddles from the same search were set against experiments, mostly for small molecules on silicon and metals, r²SCAN+rVV10's energy from the gas was off by 0.38 eV on average (70% of their mean size), and too low in 16. Against seven measured activation energies of eliminations from silanes, halodisilanes and germanes in the gas, r²SCAN+rVV10 with zero-point terms was off by 0.18 eV on average (8%), and missed our mark on the changes between like reactions (0.28 eV off, or about 100% of their mean size). On those molecules ωB97M-V (7%) and CCSD(T) (5%) met our marks. The highest step of one atom's removal didn't predict the measured activation energies of eight whole etches of Si and SiO₂, and missed our mark. Three of those, all by halogens or their atoms, had a stage for which no path to a stable product was found, and the other five were off by 0.8 eV on average (about 80%). These checks, and any counts of repeated searches, are from calculations in our DFT code, another code. The quickest 26 of 28 steps that were searched afresh in both codes had the same sort of outcome, though in one a search found only a part of the path. Their r²SCAN+rVV10 barriers and other energies differed by a mean 0.018 eV (under 2%), and by at most 0.05 eV but for two reaction energies (0.13 and 0.28 eV), whose searches probably found different products. The other 2 weren't compared. RPBE has no dispersion term, so can put a state that dispersion binds, as it does a large adsorbed molecule, far too high. The methods' agreement is therefore also counted without it. A value “on a cluster” is a hybrid's on the slab, corrected to the named method on a cluster that is cut from it, and so isn't independent of that hybrid's. A relay comes back unchanged, so it can't change this energy. Any differences here only show which forms of the surface and the product each case's search found."], "members": [{"member": "H₂O", "note": "Its own record lists a doubt. It's to the lowest product found, which is at another bond or site than the path. The path's own is +0.18 eV in r²SCAN+rVV10.", "r²SCAN+rVV10": -0.38, "HSE06-D3(BJ)": -0.28, "rev-vdW-DF2": -0.31, "RPBE": 0.09}, {"member": "a group of the surface", "note": "Its own record lists a doubt. It's to the lowest product found, which is at another bond or site than the path. The path's own is -0.02 eV in r²SCAN+rVV10.", "r²SCAN+rVV10": -0.37, "HSE06-D3(BJ)": -0.31, "rev-vdW-DF2": -0.31, "RPBE": 0.07}, {"member": "none", "note": "Its own record lists a doubt. It's to the lowest product found. The path's own is -0.05 eV in r²SCAN+rVV10.", "r²SCAN+rVV10": -0.37, "HSE06-D3(BJ)": -0.31, "rev-vdW-DF2": -0.31, "RPBE": 0.07}], "agreement": {"margin": 0.03, "all methods but RPBE": {"on_each_member's_sign": {"agree": 3, "disagree": 0}, "on_each_pair's_order": {"agree": 0, "disagree": 0, "too_close_to_tell": 3}}, "all methods": {"on_each_member's_sign": {"agree": 0, "disagree": 3}, "on_each_pair's_order": {"agree": 0, "disagree": 0, "too_close_to_tell": 3}}, "HSE06-D3(BJ) against r²SCAN+rVV10": {"on_each_member's_sign": {"agree": 3, "disagree": 0}, "on_each_pair's_order": {"agree": 0, "disagree": 0, "too_close_to_tell": 3}, "mean_difference": 0.0733, "mean_absolute_difference_as_percent_of_the_mean_size": 19.6, "mean_absolute_difference_in_changes_between_members_as_percent_of_their_mean_size": null}, "rev-vdW-DF2 against r²SCAN+rVV10": {"on_each_member's_sign": {"agree": 3, "disagree": 0}, "on_each_pair's_order": {"agree": 0, "disagree": 0, "too_close_to_tell": 3}, "mean_difference": 0.0633, "mean_absolute_difference_as_percent_of_the_mean_size": 17.0, "mean_absolute_difference_in_changes_between_members_as_percent_of_their_mean_size": null}, "RPBE against r²SCAN+rVV10": {"on_each_member's_sign": {"agree": 0, "disagree": 3}, "on_each_pair's_order": {"agree": 0, "disagree": 0, "too_close_to_tell": 3}, "mean_difference": 0.45, "mean_absolute_difference_as_percent_of_the_mean_size": 120.5, "mean_absolute_difference_in_changes_between_members_as_percent_of_their_mean_size": null}}}]}